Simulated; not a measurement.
{"series": "Capture at the levels of v_Zr in zircon, ZrSiO₄", "what_changes": "the charge", "about": "These values are gathered from the members' own records, and the series may have further members that aren't given here. A pair of members is compared in the methods that have both. The methods disagree on it if two put it in opposite orders, each by more than any stated margin, and it's otherwise too close to tell if one is within that margin. Signs are counted likewise. A percentage is null where the mean size is within the margin. Agreement between methods doesn't show that they're right.", "quantities": [{"quantity": "the level above the valence band, in eV", "methods_and_checks": ["DFT, in supercells of 120 to 224 sites, with the screened hybrid HSE06, r²SCAN with 1/ε∞ of exact exchange (DD-r²SCAN), the middle-range hybrid HISS and plain r²SCAN. Each has its own band edges and its own curves, along the line between the two charges' minima. A small v is a vacancy. HSE06's levels passed their lab check, missing 55 measured ones, mostly in Si, Ge and GaN, by 0.13 eV on average (10% of the gap), while HISS's and r²SCAN's failed it. HSE06's differences within a host missed by 0.14 eV, nearly their own mean size, its only three in oxides were about 0.4 eV too shallow, and no gate oxide or silicon nitride was checked."], "members": [{"member": "(+2/+1)", "note": "Its own record has further notes. Its +2 is a form that was reached from a neighbouring charge, 0.42 eV (7% of the gap) under its start, and other members may have such a form uncounted.", "HSE06": 0.78, "DD-r²SCAN": 1.52, "HISS": 1.39, "r²SCAN": 0.09}, {"member": "(+1/0)", "note": "Its own record has further notes.", "HSE06": 1.09, "DD-r²SCAN": 1.86, "HISS": 1.75, "r²SCAN": 0.36}, {"member": "(-1/-2)", "note": "-1 is never the stable charge. Its own record has further notes.", "HSE06": 1.48, "DD-r²SCAN": 2.25, "HISS": 2.14, "r²SCAN": 0.75}, {"member": "(-2/-3)", "note": "-3 is never the stable charge. Its own record has further notes.", "HSE06": 2.29, "DD-r²SCAN": 2.63, "HISS": 2.8, "r²SCAN": 1.14}, {"member": "(-3/-4)", "note": "-3 is never the stable charge. Its own record has further notes.", "HSE06": 1.83, "DD-r²SCAN": 2.6, "HISS": 2.5, "r²SCAN": 1.19}], "agreement": {"margin": 0.03, "all methods": {"on_each_member's_sign": {"agree": 5, "disagree": 0}, "on_each_pair's_order": {"agree": 9}}, "DD-r²SCAN against HSE06": {"on_each_member's_sign": {"agree": 5, "disagree": 0}, "on_each_pair's_order": {"agree": 9, "disagree": 0}, "mean_difference": 0.678, "mean_absolute_difference_as_percent_of_the_mean_size": 45.4, "mean_absolute_difference_in_changes_between_members_as_percent_of_their_mean_size": 23.7}, "HISS against HSE06": {"on_each_member's_sign": {"agree": 5, "disagree": 0}, "on_each_pair's_order": {"agree": 10, "disagree": 0}, "mean_difference": 0.622, "mean_absolute_difference_as_percent_of_the_mean_size": 41.6, "mean_absolute_difference_in_changes_between_members_as_percent_of_their_mean_size": 9.8}, "r²SCAN against HSE06": {"on_each_member's_sign": {"agree": 5, "disagree": 0}, "on_each_pair's_order": {"agree": 9}, "mean_difference": -0.788, "mean_absolute_difference_as_percent_of_the_mean_size": 52.7, "mean_absolute_difference_in_changes_between_members_as_percent_of_their_mean_size": 28.2}}}, {"quantity": "the mean of the two charges' relaxation energies, in eV", "methods_and_checks": ["DFT, in supercells of 120 to 224 sites, with the screened hybrid HSE06, r²SCAN with 1/ε∞ of exact exchange (DD-r²SCAN), the middle-range hybrid HISS and plain r²SCAN. Each has its own band edges and its own curves, along the line between the two charges' minima. A small v is a vacancy. These missed their lab check: 20 in HSE06, mostly in GaN, were too large by 0.17 eV on average (53% of their mean), as an offset and not a factor, though changes within a host were good to 28%."], "members": [{"member": "(+2/+1)", "note": "Its own record has further notes. Its +2 is a form that was reached from a neighbouring charge, 0.42 eV (7% of the gap) under its start, and other members may have such a form uncounted. r²SCAN's rests on an extended curve.", "HSE06": 1.15, "DD-r²SCAN": 1.42, "HISS": 1.54, "r²SCAN": 0.7}, {"member": "(+1/0)", "note": "Its own record has further notes. r²SCAN's rests on an extended curve.", "HSE06": 1.33, "DD-r²SCAN": 1.55, "HISS": 1.66, "r²SCAN": 0.91}, {"member": "(-1/-2)", "note": "-1 is never the stable charge. Its own record has further notes. r²SCAN's rests on an extended curve.", "HSE06": 1.32, "DD-r²SCAN": 1.54, "HISS": 1.65, "r²SCAN": 0.86}, {"member": "(-2/-3)", "note": "-3 is never the stable charge. Its own record has further notes.", "HSE06": 3.59, "DD-r²SCAN": 4.02, "HISS": 4.36, "r²SCAN": 2.64}, {"member": "(-3/-4)", "note": "-3 is never the stable charge. Its own record has further notes.", "HSE06": 1.26, "DD-r²SCAN": 1.49, "HISS": 1.6, "r²SCAN": 0.68}], "agreement": {"margin": 0.03, "all methods": {"on_each_member's_sign": {"agree": 5, "disagree": 0}, "on_each_pair's_order": {"agree": 8, "disagree": 0}}, "DD-r²SCAN against HSE06": {"on_each_member's_sign": {"agree": 5, "disagree": 0}, "on_each_pair's_order": {"agree": 9, "disagree": 0}, "mean_difference": 0.274, "mean_absolute_difference_as_percent_of_the_mean_size": 15.8, "mean_absolute_difference_in_changes_between_members_as_percent_of_their_mean_size": 9.5}, "HISS against HSE06": {"on_each_member's_sign": {"agree": 5, "disagree": 0}, "on_each_pair's_order": {"agree": 9, "disagree": 0}, "mean_difference": 0.432, "mean_absolute_difference_as_percent_of_the_mean_size": 25.0, "mean_absolute_difference_in_changes_between_members_as_percent_of_their_mean_size": 19.0}, "r²SCAN against HSE06": {"on_each_member's_sign": {"agree": 5, "disagree": 0}, "on_each_pair's_order": {"agree": 8, "disagree": 0}, "mean_difference": -0.572, "mean_absolute_difference_as_percent_of_the_mean_size": 33.1, "mean_absolute_difference_in_changes_between_members_as_percent_of_their_mean_size": 24.0}}}, {"quantity": "the classical barrier to capturing an electron, in eV, where the level is in the gap and the curves give one under 2.5", "methods_and_checks": ["DFT, in supercells of 120 to 224 sites, with the screened hybrid HSE06, r²SCAN with 1/ε∞ of exact exchange (DD-r²SCAN), the middle-range hybrid HISS and plain r²SCAN. Each has its own band edges and its own curves, along the line between the two charges' minima. A small v is a vacancy. These missed their lab check: half of 16 in HSE06 were 0.12 to 2.3 eV where the measured activation energy is under 0.09, so a high one doesn't show that the real capture is slow."], "members": [{"member": "(+2/+1)", "note": "Its own record has further notes. Its +2 is a form that was reached from a neighbouring charge, 0.42 eV (7% of the gap) under its start, and other members may have such a form uncounted. HSE06's is over 2.5."}, {"member": "(+1/0)", "note": "Its own record has further notes. HSE06's is over 2.5."}, {"member": "(-1/-2)", "note": "-1 is never the stable charge. Its own record has further notes. r²SCAN's rests on an extended curve."}, {"member": "(-2/-3)", "note": "-3 is never the stable charge. Its own record has further notes. HSE06's and HISS's rest on an extended curve.", "HSE06": 0.02, "HISS": 0.04, "r²SCAN": 0.0}, {"member": "(-3/-4)", "note": "-3 is never the stable charge. Its own record has further notes."}]}, {"quantity": "the classical barrier to capturing a hole, in eV, where the level is in the gap and the curves give one under 2.5", "methods_and_checks": ["DFT, in supercells of 120 to 224 sites, with the screened hybrid HSE06, r²SCAN with 1/ε∞ of exact exchange (DD-r²SCAN), the middle-range hybrid HISS and plain r²SCAN. Each has its own band edges and its own curves, along the line between the two charges' minima. A small v is a vacancy. These missed their lab check: half of 16 in HSE06 were 0.12 to 2.3 eV where the measured activation energy is under 0.09, so a high one doesn't show that the real capture is slow."], "members": [{"member": "(+2/+1)", "note": "Its own record has further notes. Its +2 is a form that was reached from a neighbouring charge, 0.42 eV (7% of the gap) under its start, and other members may have such a form uncounted. HSE06's, DD-r²SCAN's and r²SCAN's rest on an extended curve.", "HSE06": 0.03, "DD-r²SCAN": 0.01, "HISS": 0.0}, {"member": "(+1/0)", "note": "Its own record has further notes. HSE06's, DD-r²SCAN's, HISS's and r²SCAN's rest on an extended curve.", "HSE06": 0.01, "DD-r²SCAN": 0.02, "HISS": 0.0, "r²SCAN": 0.04}, {"member": "(-1/-2)", "note": "-1 is never the stable charge. Its own record has further notes. HSE06's, DD-r²SCAN's, HISS's and r²SCAN's rest on an extended curve.", "HSE06": 0.02, "HISS": 0.06, "r²SCAN": 0.01}, {"member": "(-2/-3)", "note": "-3 is never the stable charge. Its own record has further notes. r²SCAN's rests on an extended curve.", "r²SCAN": 0.02}, {"member": "(-3/-4)", "note": "-3 is never the stable charge. Its own record has further notes. HSE06's, DD-r²SCAN's, HISS's and r²SCAN's rest on an extended curve.", "HSE06": 0.05}]}]}